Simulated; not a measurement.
{"formula": "Br", "space_group": "Cmce", "property": "spin–orbit splittings at the band edges", "method": {"name": "r²SCAN with spin–orbit coupling", "program": "dft", "known_error": "In our tests on 11 semiconductors with no atom heavier than tellurium, r²SCAN's split-off energies were typically 5% under the measured ones (in Carrier and Wei, arXiv:cond-mat/0403409), while its gaps are usually too narrow, and its spin splittings have had only one test against measurement (Sakano et al., arXiv:1205.3005)."}, "notes": ["The bands, and so the gap, were made self-consistent with spin–orbit coupling, with no atom moved.", "The crystal has an inversion, which with time reversal keeps every level twofold, so no band's spins are split.", "Coordinates of k are in the reciprocal axes of the conventional cell."], "caution": "The crystal's structure or ground state is in some doubt; see the notes after the results.", "structure": {"cell": {"a": 6.752, "b": 4.168, "c": 8.669}, "sites": [["Br", "8f", 0, 0.1454, 0.1167]], "relaxed_in": "r²SCAN+rVV10", "starting_structure": "a measured one from the Crystallography Open Database"}, "values": {"r²SCAN_gap_without_the_coupling_eV": 1.63, "r²SCAN_gap_with_the_coupling_eV": 1.6, "valence_top_at": "Γ", "conduction_bottom_at": "zone-boundary point k = (1, 0, 0)", "valence_spin_splitting_meV": 0, "valence_spin_splitting_coefficient_α_eV_Å": 0, "conduction_spin_splitting_meV": 0, "conduction_spin_splitting_coefficient_α_eV_Å": 0}, "ground_state": {"method": "r²SCAN+rVV10", "program": "dft", "energy_above_hull_meV_per_atom": 0, "magnetic_order": "none"}, "notes_on_the_results": {"notes": ["Without the coupling, neither edge is a threefold level that lies clear of the other bands, so no split-off energy is given.", "The remaining notes are on the crystal's structure and ground state.", "Its volume ends 5% smaller and its cell's b ends 7% shorter than in the measured structure from which it began. The calculation leaves out thermal and zero-point expansion.", "Learned potentials relaxed some other structures of this formula and put them higher, and DFT didn't calculate them, so one may still be lower.", "In our tests on crystals of molecules, so narrow a gap in r²SCAN+rVV10 was typically 25 to 40% narrower than HSE06's, which may itself be too narrow."]}, "run_times": {"this_property": ["r²SCAN single point, 2 runs (4 atoms): 5 s (108 k-points) and 7 s (288 k-points) on 4 vCPUs (AMD EPYC).", "r²SCAN single point with band energies, 2 runs (4 atoms, 108 k-points): 6 s (bands at 62 k-points) and 7 s (bands at 98 k-points) on 4 vCPUs (AMD EPYC).", "r²SCAN+SOC single point with band energies (4 atoms, 108 k-points, with a search for the band edges over many further k-points): 7 s on 16 vCPUs (AMD EPYC).", "Together these used 3.5 vCPU-minutes."]}}